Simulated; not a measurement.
{"formula": "Sr4CaNb3O12", "space_group": "Im-3m", "property": "optical response and colour of a metal", "method": {"name": "r²SCAN", "program": "dft", "known_error": "In our tests on 21 metals, its reflectance near 633 nm missed the measured one by 4 percentage points in the median, but by 19 to 28 in copper, TiN and AuAl₂, and in an earlier test by 38 in VN."}, "notes": ["The spectrum is that of independent particles, without local fields or spin–orbit coupling. The free electrons' damping isn't calculated, but taken as 0.1 eV. The transitions between bands are smeared by 0.1 eV, and their lifetimes, which would smooth peaks and dips, are left out.", "A reflectance is a flat surface's at normal incidence, and the colour is that of its mirror reflection in daylight. They and ε are means over polarisations. The film is free-standing and has that mean ε, and the sunlight is AM1.5G. The sphere is far smaller than the wavelength, and a value for a range is a mean over photon energy.", "Correlation, which makes the electrons of a narrow d band heavier, is left out, so the real plasma energies are probably lower.", "The lowest plasmon is taken as the first energy at which ε₁ rises through zero with an ε₂ under 2, or under 5 if that zero is sharp. The strongest peak of energy loss can lie far higher."], "caution": "The crystal's structure or ground state is in some doubt; see the notes after the results.", "structure": {"cell": {"a": 8.192}, "sites": [["Sr", "8c", 0.25, 0.25, 0.25], ["Ca", "2a", 0, 0, 0], ["Nb", "6b", 0, 0.5, 0.5], ["O", "12d", 0.25, 0, 0.5], ["O", "12e", 0.2663, 0, 0]], "relaxed_in": "r²SCAN", "starting_structure": "a calculated one from the Alexandria database"}, "values": {"unscreened_plasma_energy_of_free_electrons_eV": 2.13, "lowest_plasmon_eV": 1.03, "interband_onset_eV": null, "width_of_clear_window_above_plasmon_eV": 3.26, "reflectance_percent": {"450 nm": 13, "550 nm": 11, "633 nm": 8, "650 nm": 8}, "permittivity_at_633_nm": {"ε1": 3.2, "ε2": 0.23}, "interband_ε2": {"0.5 eV": 0.62, "0.75 eV": 0.0, "1 eV": 0.0, "1.25 eV": 0.05, "1.5 eV": 0.33, "2 eV": 0.11, "3 eV": 0.04, "5 eV": 2.5}, "colour_CIELAB": {"L*": 38, "a*": -3, "b*": -6, "C*": 7}, "sunlight_absorbed_by_an_opaque_piece_percent": 81, "daylight_through_a_10_nm_film_percent": 97, "absorption_of_a_small_sphere_in_water_um2_per_um3": {"400 to 700 nm": 0.65, "700 to 1350 nm": 2.6}, "mean_interband_ε2_from_800_to_2500_nm": 0.1}, "ground_state": {"method": "r²SCAN", "program": "dft", "energy_above_hull_meV_per_atom": 75, "magnetic_order": "none", "kind_of_order_is_decided_in_this_method": false}, "notes_on_the_results": {"notes": ["With the transitions between bands, the lowest plasmon lies at 1.03 eV, where the mean ε₁ rises through zero and ε₂, with the free electrons' part, is 0.41.", "Up to 8 eV, the mean ε₂ of the transitions between bands has local peaks of 0.50 at 1.7 eV, 0.22 at 2.6 eV, 6.1 at 4.7 eV and 6.2 at 5.5 eV. It is already over 1 at 0.3 eV, the lowest energy that is looked at, so no onset is given. But it falls under 1 higher up. Counting only energies below 5 eV, it stays there longest from 0.45 eV, and that stretch ends at 4.29 eV. It stays under 1 from the plasmon up to 4.29 eV, which is a clear window of 3.26 eV.", "Between 0.5 and 5 eV, a small sphere of it in water absorbs with its most prominent peak at 0.79 eV, where its cross-section for each volume is 92 μm² per μm³ and ε is −3.4 + 0.91i. The sphere's plasmon needs ε₁ near −3.5 and a small ε₂.", "The remaining notes are on the crystal's structure and ground state.", "The magnetic order is undecided, since the lowest states are too close to rank with confidence.", "The ground state's Fermi level lies about 0.3 eV above a gap of about 3.2 eV, with 1 electron between them for every 20 atoms. A functional without exact exchange, or a high symmetry, can spread out a carrier that the real crystal traps."]}, "run_times": {"this_property": ["r²SCAN single point with independent-particle optics (20 atoms, 6×6×6 k-mesh, 209 bands, k·p interpolation between the k-points): 96 s on 4 vCPUs (Intel Xeon)."]}}